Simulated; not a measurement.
{"film": "amorphous In–Ga–Zn oxide (In:Ga:Zn = 1:3:2)", "defect": "an oxygen vacancy", "method": "Plane-wave PAW DFT in VASP 6.6.1, with the potentials In_d, Ga_d_GW, Zn, O and H, at 450 eV, in a periodic amorphous cell of about 72 metal atoms, made self-consistent at the one k-point (¼, ¼, ¼). Each run begins with a rough one in PBEsol, which in a charged cell gives a BRMIX warning, as it starts from neutral atoms. Every run is a single point at a structure that r²SCAN relaxed in our DFT code, in a cell that a learned potential had quenched. A defect's structure is a minimum from a search about one site. It needn't be the lowest there, nor its charge the stable one. The cell has one defect for about 100 O, and a uniform background cancels any charge. Its O are matched to the perfect film's by the least movement, which also names any vacant site, and a distance from the defect is from the nearest of that site and its H. r²SCAN and LAK are meta-GGAs, and HSE06 is a screened hybrid. A shift is a core electron's binding energy, as XPS sees it, less its element's mean in the perfect cell. An initial-state shift has no hole, and is that of the depth of r²SCAN's 1s level, for the metals too. A shift with the hole comes from the cost in total energy of taking an electron from one atom's O 1s, In 3d, Ga 2p or Zn 2p shell and out of the cell, while the valence electrons relax, without spin, and the atoms and the other core electrons are held. That cost less the 1s level's depth is set against its mean over eight O, or two atoms of that metal, drawn at random from the perfect cell, and the difference is added to the initial-state shift. A defect's cell is aligned with the perfect one on the levels of the half of the atoms that lie furthest from the defect. The atoms described are any hydroxyl's O, the nearest metal to any H on metal and, where electrons are trapped, the nearby metal or pair of metals whose spheres gain most s electrons in r²SCAN. Beside an H, those must also match the metals that hold the electrons in our DFT code. If that leaves no O or no metal, the most changed one is added, which is that within 4 Å whose 1s level the defect moves most, up or down. In, Ga and Zn count as bonded to O within 2.65, 2.35 and 2.5 Å, and to H within 2.45, 2.2 and 2.25, and H to O within 1.3.", "film's_making": "The film is modelled by 8 cubic, periodic and stoichiometric cells of 168 atoms, with no surface and no hydrogen of their own. A learned potential cooled each from a melt, at 10 K/ps from 1,900 to 700 K, at no pressure. r²SCAN relaxed the cells to zero pressure, though a cube keeps a shear stress of about 1 GPa, and aged them: it put a vacancy (neutral, and +2) or a proton at each O, or a hydride beside each metal atom, relaxed, undid that and relaxed again, and kept any form that was over 0.04 eV lower with no O–O or metal–metal bond. A wider search can still find lower ones. A sputtered or ALD film isn't made so, and its structure may differ.", "known_errors": "An initial-state shift can have the wrong sign beside a defect: in our first 450 or so defects, r²SCAN's hole added 0.4 to 1.0 eV at a hydroxyl, and took 0.3 to 1.0 eV from a metal with trapped electrons, 0.2 ± 0.1 from a hydride's metal and 0.1 ± 0.2 from an O beside a vacancy. Beside a charged defect that was alone, with no free carriers, the shifts would be roughly 0.2 eV higher for each positive charge and lower for each negative one, which can be 100% of them, and that isn't added. The few drawn atoms leave the zero of the shifts with a hole unsure by about 0.04 eV, or 8% of a shift of 0.5 eV. In five defects' cells, a cutoff of 600 eV or four k-points moved r²SCAN's shifts by at most 0.01 eV, or 2% of their mean size. Between gases, such shifts were within about 5% of those of PySCF with all electrons, though each metal had only two or three gases. No larger cell was tried, and no second code has repeated a film.", "lab_check": "Against hydroxyls' measured O 1s shifts in eight crystalline hydroxides and oxyhydroxides, r²SCAN's were 14% (0.16 eV) off on average, mostly too small, which passes our bar of 25%. LAK's and HSE06's were 12% off. In amorphous InGaZnO₄, ZnGa₂O₄ and ZnAl₂O₄, seven separations of O 1s from a metal's line, less the same in that metal's own oxide, were 92% (0.23 eV) off in r²SCAN, which misses that bar, though the sources themselves scatter by 0.1 to 0.3 eV. The shifts of metal–metal bonds in GaSe and InSe had the right sign and were 33% too small, but are too few for a test. No shift at a vacancy or a hydride was checked.", "series": "XPS shifts: oxygen vacancies in amorphous In–Ga–Zn oxide (In:Ga:Zn = 1:3:2)", "cell": {"name": "cell 2, site 112", "atoms_with_no_defect": "In12 Ga36 Zn24 O96", "side_Å": 12.81, "film's_density_g/cm³": 5.48}, "charge": "0", "metals_about_the_vacant_site_in_the_perfect_film": "Ga3", "atoms_within_4_Å_of_the_defect_or_described_below,_by_their_numbers_in_this_cell,_xyz_in_Å": "the vacant site: 0.00 0.00 0.00; Ga 47: -0.15 1.11 -0.83; Ga 46: 1.09 0.20 1.17; O 73: -1.73 0.90 -1.81; O 158: 2.71 -0.02 0.23; O 104: 1.12 -1.58 -2.00; O 150: 1.31 1.35 -2.15; O 95: -1.05 -1.31 2.32; O 108: 0.88 1.68 2.27; O 140: -0.33 3.04 -0.42; O 84: -2.70 1.29 0.85; Ga 45: -0.08 -2.88 -1.53; Zn 48: -2.66 -0.43 1.89; O 115: 1.75 -0.96 2.64; O 146: -1.71 -2.14 -1.90; Zn 68: 2.67 -1.81 -0.84; O 105: 0.29 -3.43 0.23; Ga 16: 0.30 3.19 1.37; Zn 53: -1.71 -0.60 -3.10; Ga 27: 1.70 -0.28 -3.20; Zn 49: 3.18 1.32 -1.26; Ga 24: -3.25 1.45 -0.90; In 8: -1.17 -3.34 1.73", "atoms": [{"line": "O 1s of atom 158", "is": "the most changed O within 4 Å", "neighbours_(and_how_many_O_each_metal_has)": "Ga at 1.89 Å (3 O), Zn at 1.98 Å (4 O), Zn at 2.06 Å (5 O), Zn at 2.08 Å (5 O)", "from_the_defect_Å": 2.72, "in_the_perfect_film": "Ga at 1.79 Å (4 O), Zn at 1.93 Å (5 O), Zn at 1.94 Å (4 O)", "moved_from_there_Å": 0.73, "initial-state_shift_in_r²SCAN_eV": -0.23, "of_which_the_change_from_the_perfect_film_eV": 0.41, "shift_with_the_hole_eV": {"r²SCAN": -0.46, "LAK": -0.49, "HSE06": -0.5}}, {"line": "Ga 2p of atom 47", "is": "a metal with a share of the trapped electrons", "neighbours": "O at 1.87, 1.98 and 1.99 Å; nearest metal Ga at 2.53 Å", "from_the_defect_Å": 1.4, "in_the_perfect_film": "O at 1.82, 1.87, 1.87 and 1.89 Å; nearest metal Zn at 2.99 Å", "moved_from_there_Å": 0.47, "s_electrons_gained_in_r²SCAN": 0.11, "initial-state_shift_in_r²SCAN_eV": 0.13, "of_which_the_change_from_the_perfect_film_eV": -0.2, "shift_with_the_hole_eV": {"r²SCAN": -0.33, "LAK": -0.34, "HSE06": -0.38}}, {"line": "Ga 2p of atom 46", "is": "a metal with a share of the trapped electrons", "neighbours": "O at 1.85, 1.89 and 1.99 Å; nearest metal Ga at 2.53 Å", "from_the_defect_Å": 1.61, "in_the_perfect_film": "O at 1.79, 1.82, 1.88 and 1.89 Å; nearest metal Ga at 3.09 Å", "moved_from_there_Å": 0.29, "s_electrons_gained_in_r²SCAN": 0.07, "initial-state_shift_in_r²SCAN_eV": 0.07, "of_which_the_change_from_the_perfect_film_eV": 0.22, "shift_with_the_hole_eV": {"r²SCAN": -0.37, "LAK": -0.4, "HSE06": -0.4}}], "other_atoms_within_4_Å": {"columns": "the atom (and its neighbours), its distance from the defect in Å, its initial-state shift in r²SCAN, and the change in that from the perfect film, in eV", "rows": ["O 73 (Ga2Zn) 2.66 -0.06 -0.11", "O 104 (Ga2Zn) 2.78 -0.27 -0.22", "O 150 (Ga2Zn2) 2.86 0.29 -0.32", "O 95 (InGaZn) 2.86 -0.04 0.24", "O 108 (Ga2Zn) 2.96 -0.29 -0.13", "O 140 (Ga2Zn) 3.09 0.35 -0.30", "O 84 (Ga2Zn) 3.11 -0.13 0.01", "Ga 45 (4 O) 3.26 -0.11 -0.17", "Zn 48 (4 O) 3.29 -0.10 0.09", "O 115 (Ga3Zn) 3.32 0.78 -0.06", "O 146 (GaZn2) 3.33 -0.12 -0.13", "Zn 68 (5 O, was 4 O) 3.33 0.07 0.13", "O 105 (InGa2, was InGaZn) 3.45 0.28 0.15", "Ga 16 (4 O) 3.49 0.01 -0.13", "Zn 53 (4 O) 3.59 -0.18 -0.14", "Ga 27 (5 O) 3.64 -0.08 -0.04", "Zn 49 (5 O) 3.66 0.21 0.36", "Ga 24 (4 O) 3.67 -0.33 0.02", "In 8 (5 O) 3.94 0.21 0.09"]}, "initial-state_shifts_in_r²SCAN_of_the_cell's_95_O": {"mean_change_from_the_perfect_film_of_the_11_within_4_Å_eV": -0.04, "greatest_eV": {"here": 0.8, "at_the_same_sites_in_the_perfect_film": 1.16}, "number_over_+0.8_eV": {"here": 0, "at_the_same_sites_in_the_perfect_film": 2}}, "mean_seconds_for_one_hole_on_16_vCPUs,_with_the_last_two_starting_from_r²SCAN's_orbitals": {"the start in PBEsol": 242, "r²SCAN": 447, "LAK": 433, "HSE06": 2477}, "run_times": ["r²SCAN ground state, with core levels and field gradients, in VASP, 2 runs (167 to 168 atoms): 660 to 725 s each on 16 vCPUs (AMD EPYC).", "single points with a core hole in r²SCAN, then LAK, then HSE06, in VASP, 3 runs (167 atoms): 2,591 to 4,141 s each on 16 vCPUs (AMD EPYC, Intel Xeon).", "LAK ground state, with core levels and field gradients, in VASP (167 atoms): 1,111 s on 16 vCPUs (AMD EPYC).", "HSE06 ground state, with core levels and field gradients, in VASP (167 atoms): 3,557 s on 16 vCPUs (AMD EPYC)."]}